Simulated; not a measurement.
{"property": "binding of a point defect to a dislocation", "host": "AlSb", "host_structure": "zinc-blende", "dislocation": "30° Shockley partial", "burgers_vector": "1/6⟨112⟩, 2.52 Å long", "line": "⟨110⟩", "glide_plane": "{111}", "core": "Al core", "form": "glide set, with its core atoms paired along the line", "defect": "Sb in place of Al", "series": ["Substitutes for Al, and its vacancy, at the 30° Shockley partial (Al core) in AlSb, by defect", "Sb in place of Al at the dislocations of AlSb, by dislocation"], "definition": "The defect's energy in the perfect crystal less that at its best place found at the core, each over the same cell without it, so that a positive value means attraction. The defect is defined by the atoms added and removed, and may take any shape. The main value has the Fermi level at the middle of each method's own gap, and on each side the charge that HSE06 makes stable there, among those found. The cores' own bands keep their filling.", "cell": "A periodic cell of 576 atoms, 17.5 Å long along the line, has two straight dislocations of opposite sign, joined by a ribbon of intrinsic stacking fault. Each lies 21 Å from the nearest other, and the cell was strained to cancel its mean stress, except along the line. The two cores are chemically unlike, and can carry opposite charges, which shifts each one's electrostatic potential. One dislocation takes the defect.", "method": "Plane-wave PAW DFT in our DFT code, at 0 K, with no vibrations or spin–orbit coupling. Every run has a cutoff of 330 eV (the middle of its fade, and below the program's default for many elements), with our DFT code's larger frozen core for Sb, and Gaussian smearing of 0.01 eV. r²SCAN relaxed the structures, at its own lattice. The values in HSE06 and a dielectric-dependent r²SCAN hybrid (9.7% exact exchange, which is 1/ε∞ in r²SCAN) are single points on those. Each supercell's energy follows our DFT code's search for lower electronic states, magnetic ones included. The reference is a perfect supercell of 576 atoms with the same length along the line. Forces are under 0.02 eV/Å, at the k-point (¼, ¼, ¼). Charged cells have Kumagai and Oba's correction, with r²SCAN's static permittivity (a mean of 11.6), and the two cells are aligned by the potential at the atoms farthest from the cores. A charge counts only where our own test finds its carriers bound to the defect, and not spread through the cell or along a core. A carrier that only a hybrid's own relaxation would trap is missed.", "search": "At the core the learned potential PET-MAD made 62 relaxations, from unlike sites and from random leaps. At each charge of the main search another learned potential relaxed 42 starts. DFT relaxed 20 structures: the lowest of those and some sites picked for their strain or bonding, and at other charges its own lowest and some with a bond opened. The perfect crystal was searched likewise, with 18 in DFT.", "known_errors": "This kind of calculation missed its small check against measurements. In Si, r²SCAN binds neutral O 44% and neutral B 90% more strongly than measured, and neutral Au 53% more weakly, though measurements average over sites. A weaker check of sites, mostly against images of nitride alloys, passed with 9 of 10: in eight cases in GaN, AlN and diamond (four from one experiment) r²SCAN puts the solute on the observed side of the core, as its size alone would, and in GaN it picks the dislocation that gathers more Al, but not the one that gathers more Mg. Binding energies in other hosts, and the charge levels, are unchecked. In 15 repeats, a cell with 1.8 times the atoms changed r²SCAN's binding by 0.025 eV (3%) on average, and by up to 0.08 eV (20%) for a charged dopant in GaAs. In 5, a longer line changed it by 0.016 eV (1%) on average. In 29 random cases, two searches from different seeds, one twice as wide and neither with exchanges of atoms, gave main values within 0.05 eV in 25. For a vacancy and an interstitial in SiC they differed by 0.6 and 0.7 eV (19 and 66%). In 6 cases the energy at some charge differed by over 0.1 eV, so the other charges and the levels are less sure. On 67 bindings in 14 semiconductors, r²SCAN in VASP differed by 0.024 eV (2%) on average, and at most by 0.18 eV (43%), for Cu in InP. That leaves out five in which VASP ended in another spin state, and those in which it gave no value. In 58 tests of r²SCAN, PBEsol and RPBE on small cells, these settings gave forces within 0.5% of those at 600 eV with the default cores.", "doubts": ["A charged defect's binding here includes the electrostatic potential of a charged line, which depends on the distance to the other core, and in a real crystal on its screening."], "charge": {"at_the_core": 1, "in_the_perfect_crystal": 1}, "binding_energy_eV": {"r²SCAN": 1.1, "HSE06": 1.11, "dielectric-dependent r²SCAN hybrid": 1.15}, "agreement": "All find attraction. They span 0.05 eV, or 4% of their mean size.", "by_charge": {"+2": {"r²SCAN at the core": "3 Sb + 1 Al at 2.80–2.87 Å, 0.0 μB", "r²SCAN in the perfect crystal": "4 Sb at 2.86 Å, 0.0 μB", "binding_eV": {"r²SCAN": 1.45, "HSE06": 1.45}}, "+1": {"r²SCAN at the core": "1 Al + 3 Sb at 2.77–3.08 Å, 1.0 μB", "r²SCAN in the perfect crystal": "4 Sb at 2.91 Å, 1.0 μB", "binding_eV": {"r²SCAN": 1.1, "HSE06": 1.11}}, "0": {"r²SCAN at the core": "1 Al + 3 Sb at 2.70–3.21 Å, 0.0 μB", "r²SCAN in the perfect crystal": "4 Sb at 2.95–2.96 Å, 0.0 μB", "binding_eV": {"r²SCAN": 0.83, "HSE06": 0.89}}, "−1": {"r²SCAN at the core": "not calculated", "r²SCAN in the perfect crystal": "3 Sb + 3 Al at 2.88–3.49 Å, 1.0 μB"}, "−2": {"r²SCAN at the core": "changes the other dislocation's bonds, probably by passing carriers to it", "r²SCAN in the perfect crystal": "1 Al + 4 Sb at 2.92–3.52 Å, 0.0 μB"}}, "charge_levels": {"about": "Transitions between the charges that count, in eV above the perfect crystal's valence edge, so with no shallow, hydrogen-like ones. HSE06 has only the charges that r²SCAN makes stable, or nearly so, in or near its gap, at the core or in the crystal. The core's are given only within the window in which the clean core stays neutral, as judged by the clean array's bands and by opening a bond to trap two carriers.", "r²SCAN": {"crystal's_gap": 1.52, "in_the_perfect_crystal": {"+2/+1": 0.28, "+1/0": 0.71}, "window": [0.14, 1.0], "at_the_core": {"+2/+1": 0.64}, "binding_eV_with_the_Fermi_level_at_the_window's_ends": [1.45, 0.83]}, "HSE06": {"crystal's_gap": 1.79, "in_the_perfect_crystal": {"+2/+1": 0.52, "+1/0": 0.91, "0/−1": 1.7, "−1/−2": 1.75}, "window": [0.28, 1.35], "at_the_core": {"+2/+1": 0.87, "+1/0": 1.13}, "binding_eV_with_the_Fermi_level_at_the_window's_ends": [1.45, 0.89]}}, "by_place": {"about": "r²SCAN's binding at each unlike place that it relaxed, with the charge 0 there and in the perfect crystal. It leaves out 1 where the defect didn't hold that charge or the other dislocation changed, which may be lower.", "columns": ["x from the core's middle (Å)", "y", "the clean site's volume (% over the crystal's)", "nearest atoms", "binding (eV)"], "rows": [[-0.1, 0.4, -2.9, "1 Al + 3 Sb at 2.70–3.21 Å", 0.83], [0.3, 0.4, -3.7, "1 Al + 3 Sb at 2.70–3.19 Å", 0.81], [2.0, -3.3, 4.5, "4 Sb at 2.92–3.09 Å", 0.51], [-10.7, -10.4, 0.1, "4 Sb at 2.94–2.97 Å", 0.02, "between the dislocations"], [-1.3, 4.1, -4.9, "4 Sb at 2.86–2.99 Å", -0.03]]}, "structures_in_r²SCAN": {"about": "Of the main states. Atoms are given in Å from the guest, with z along the line, and at the core y normal to {111}. The crystal's nearest neighbours are 2.68 Å apart. A Löwdin charge depends on its basis, and suits only a comparison of the two places.", "clean_core": {"period_ang": 8.74, "in_8.74_ang_of_line": {"rings_of_3_4_5_or_7_atoms": {"5": 3}, "atoms_without_their_four_usual_neighbours": {"Al bonded to 1 Al and 3 Sb": 2}}, "shortest_and_longest_bonds_ang": {"Al–Sb": [2.63, 2.77], "Al–Al": [2.62, 2.62]}, "least_and_greatest_bond_angle_deg": [86, 129]}, "at_the_core": {"ang_from_the_core's_middle": 0.5, "side": "level with its middle", "clean_site's_Voronoi_volume_percent_over_the_crystal's": -2.9, "clean_site's_neighbours": {"Al": 1, "Sb": 3}, "electron's_potential_energy_at_the_clean_site_over_the_far_atoms'_eV": 0.76, "nearest_atoms": "1 Al + 3 Sb at 2.77–3.08 Å", "ang_off_its_site": 0.09, "host_atoms_that_moved_over_0.3_bonds": 0, "Lowdin_charge_e": 0.12, "moment_added_to_the_cell_muB": 1.0, "guest's_Hirshfeld_moment_muB": 0.16, "charge_correction_eV": 0.05, "atoms": ["Sb 0.00 0.00 0.00", "Al 0.01 0.07 2.77", "Sb -2.49 -1.17 -0.52", "Sb 0.00 2.70 -0.85", "Sb 2.44 -1.16 -1.47", "Al 3.66 -0.28 0.77", "Sb 2.36 -1.14 2.96", "Al -1.23 3.53 1.38", "Al -3.60 -0.24 1.72", "Al -1.93 -3.80 -0.15", "Sb 0.08 2.61 3.47", "Al 2.59 3.36 -1.11", "Al -3.45 -0.19 -2.86", "Sb -2.15 -1.10 3.82", "Sb 3.79 2.41 1.05", "Sb -3.65 2.44 1.50", "Al 2.04 -3.79 -1.83", "Al -1.19 3.36 -3.13"]}, "in_the_perfect_crystal": {"nearest_atoms": "4 Sb at 2.91 Å", "ang_off_its_site": 0.0, "host_atoms_that_moved_over_0.3_bonds": 0, "Lowdin_charge_e": 0.2, "moment_added_to_the_cell_muB": 1.0, "guest's_Hirshfeld_moment_muB": 0.05, "charge_correction_eV": 0.05, "atoms": ["Sb 0.00 0.00 0.00", "Sb 1.38 -0.97 2.37", "Sb 1.38 -0.97 -2.37", "Sb 0.01 2.91 0.00", "Sb -2.75 -0.97 0.00", "Al -0.02 0.02 -4.43", "Al -0.02 0.02 4.43", "Al -1.29 3.61 -2.24", "Al -3.83 0.02 -2.24", "Al -3.83 0.02 2.24", "Al -1.29 3.61 2.24", "Al -2.54 -3.64 0.00", "Al 1.27 -3.64 2.20", "Al 1.27 -3.64 -2.20", "Al 3.86 0.02 -2.20", "Al 2.59 3.61 0.00", "Al 3.86 0.02 2.20"]}}, "run_times": ["r²SCAN relaxation of the host alone in the dipole's cell, with a search for lower electronic states, in our DFT code (576 atoms): 37 s on one H100.", "a search of a defect's sites and shapes, with the learned potential PET-MAD, 2 runs (576 atoms): 165 to 189 s each on 16 vCPUs (Intel Xeon).", "r²SCAN relaxation of the defect in the dipole's cell, with a search for lower electronic states, in our DFT code, 20 runs (576 atoms): 35 to 227 s each on one H100.", "relaxations with a learned potential, and not DFT, 9 runs (576 atoms): 3 to 11 s each on one shared H100.", "HSE06 single point of the defect in the dipole's cell, with a search for lower electronic states, in our DFT code, 3 runs (576 atoms): 67 to 74 s each on one H100.", "HSE06 single point of the host alone in the dipole's cell, with a search for lower electronic states, in our DFT code (576 atoms): 66 s on one H100.", "r²SCAN relaxation of carriers that the clean core traps, in the dipole's cell, with a search for lower electronic states, in our DFT code, 2 runs (576 atoms): 34 to 206 s each on one H100.", "HSE06 single point of carriers that the clean core traps, in the dipole's cell, with a search for lower electronic states, in our DFT code (576 atoms): 61 s on one H100.", "dielectric-dependent r²SCAN hybrid single point of the defect in the dipole's cell, with a search for lower electronic states, in our DFT code (576 atoms): 101 s on one H100.", "dielectric-dependent r²SCAN hybrid single point of the host alone in the dipole's cell, with a search for lower electronic states, in our DFT code (576 atoms): 89 s on one H100.", "r²SCAN relaxation of the host alone in the perfect supercell, with a search for lower electronic states, in our DFT code (576 atoms): 31 s on one H100.", "r²SCAN relaxation of the defect in the perfect supercell, with a search for lower electronic states, in our DFT code, 18 runs (576 atoms): 34 to 106 s each on one H100.", "HSE06 single point of the defect in the perfect supercell, with a search for lower electronic states, in our DFT code, 5 runs (576 atoms): 65 to 76 s each on one H100.", "HSE06 single point of the host alone in the perfect supercell, with a search for lower electronic states, in our DFT code (576 atoms): 67 s on one H100.", "dielectric-dependent r²SCAN hybrid single point of the defect in the perfect supercell, with a search for lower electronic states, in our DFT code (576 atoms): 95 s on one H100.", "dielectric-dependent r²SCAN hybrid single point of the host alone in the perfect supercell, with a search for lower electronic states, in our DFT code (576 atoms): 93 s on one H100."]}